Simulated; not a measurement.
{"formula": "K2LiAl3F12", "space_group": "R-3m", "property": "orbital make-up of the electronic states", "method": {"name": "r²SCAN, with Löwdin's projections of the states", "program": "our DFT code", "known_error": "In our tests on 61 crystals, our DFT code and VASP agreed within 0.05 eV on a centre and 1 point on a share nine times in ten, but another choice of orbitals often changes a share by 10 to 60% of itself, and typically moves a centre by 0.1 eV, or by 0.3 for an early metal's d and 0.7 for a metal's p."}, "notes": ["Our DFT code projects the states on free atoms' orbitals, made orthogonal by Löwdin's method, and our own script averages over energy, so counts and shares are approximate.", "A shell's centre is the mean energy of the middle 80% of its filled states, over all its element's atoms, and its marks are the means around their 10% and 90% points. Its count includes its share of the bonds, so a formally empty shell has one too.", "What a shell has below the lowest energy that is counted, as in the 2s bands of N, O and F, is left out, so its count can be short.", "Energies are from the valence-band top, and states are counted down to −12 eV, or −17 for K 3p. A shell may have gaps between its marks, so its centre is a mean and needn't be a level. Weight in a distant band can pull a mark far out, and the centre too.", "The shares of the highest filled and the lowest empty state are means over any states that are degenerate with them. Those within 0.3 eV can differ, since a flatter band nearby can outweigh that state.", "The remaining notes are on the crystal's structure and ground state.", "The gap of a halide in r²SCAN is typically 25 to 35% too narrow, by our tests."], "caution": "Some of these results are doubtful; see the notes after them.", "values": {"filled_shells": {"K 3p": {"electrons_per_atom": 6.0, "centre_eV": -10.01, "lower_mark_eV": -10.0, "upper_mark_eV": -10.0}, "Al 3p": {"electrons_per_atom": 0.5, "centre_eV": -3.6, "lower_mark_eV": -5.2, "upper_mark_eV": -1.3}, "F 2p": {"electrons_per_atom": 5.7, "centre_eV": -1.87, "lower_mark_eV": -4.4, "upper_mark_eV": -0.3}}, "shares_within_0.3_eV_of_the_valence_band_top_percent": {"F 2p": 99, "the rest": 1}, "shares_within_0.3_eV_of_the_conduction_band_bottom_percent": {"F 2p": 1, "Al 3p": 1, "the rest": 97}, "shares_of_the_highest_filled_state_percent": {"F 2p": 99, "the rest": 1}, "shares_of_the_lowest_empty_state_percent": {"the rest": 100}}, "structure": {"cell": {"a": 6.922, "c": 16.924}, "sites": [["K", "6c", 0, 0, 0.3629], ["Li", "3a", 0, 0, 0], ["Al", "9d", 0.5, 0, 0.5], ["F", "18h", 0.1266, 0.8734, 0.1808], ["F", "18h", 0.1437, 0.8563, 0.9357]], "relaxed_in": "r²SCAN", "starting_structure": "a calculated one from the Alexandria database"}, "ground_state": {"method": "r²SCAN", "program": "our DFT code", "energy_above_hull_meV_per_atom": 22, "magnetic_order": "none"}, "notes_on_the_results": {"notes": ["The highest energy at which K 3p holds most of the states is −9.96 eV, and the next band begins 3.85 eV above that.", "The rest of the states lies in shells that aren't named, such as most elements' outer s, or in no orbital, as between the atoms. At the conduction-band bottom it is so large that the named shells are a poor description. Most metals' empty p shells aren't projected on, so their neighbours' counts and shares take in part of that weight."]}, "run_times": {"this_property": ["Our DFT code, r²SCAN single point with density of states (18 atoms, 5×5×5 k-mesh, 10×10×10 k-mesh for the density of states): 18 s on 16 vCPUs (Intel Xeon)."]}}